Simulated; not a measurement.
{"formula": "Ba2LaBiO6", "space_group": "C2/m", "property": "point defect", "of": {"defect": "O vacancy", "site": ["O", "4i", 0.266, 0, 0.1887]}, "method": {"name": "DD-RSH-CAM supercell at one k-point, with the atoms held where r²SCAN left them after a search in PBEsol, and corrected for its size", "program": "VASP 6.6.1, with our DFT code for the band gap and the permittivities, and pydefect 0.10.1 for the correction", "known_error": "Seven anion vacancies' levels were 0.2 eV from measured ones on average."}, "notes": ["In our tests on nine oxides of Zn, Cd or main-group metals, DD-RSH-CAM's gap was always wider than the measured one, by 0.7 eV on average. So this gap may be too wide, and levels may lie nearer one edge or both than is given.", "The remaining notes are on the crystal's structure and ground state.", "The gap in r²SCAN is typically 20 to 30% too narrow, by our tests."], "caution": "Some of these results are doubtful; see the notes after them.", "structure": {"cell": {"a": 10.715, "b": 6.205, "c": 6.27, "beta": 125.11}, "sites": [["Ba", "4i", 0.2475, 0, 0.739], ["La", "2a", 0, 0, 0], ["Bi", "2d", 0, 0.5, 0.5], ["O", "4i", 0.266, 0, 0.1887], ["O", "8j", 0.043, 0.2613, 0.3099]], "relaxed_in": "r²SCAN", "starting_structure": "a calculated one from the Materials Project"}, "values": {"host_band_gap_eV": 4.63, "stable_charges": [2, 0], "further_charges_may_be_stable": true, "transition_levels": [{"charges": "+2/0", "above_valence_band_eV": 2.74, "below_conduction_band_eV": 1.9}]}, "ground_state": {"method": "r²SCAN", "program": "our DFT code", "energy_above_hull_meV_per_atom": 0, "magnetic_order": "none"}, "notes_on_the_results": {"notes": ["Charges from +2 to 0 were calculated, in a supercell of 60 atoms whose images lie 10.7 Å apart. There, at one mean-value k-point, away from Γ, VASP relaxed eight defect structures with PBEsol, and then, with r²SCAN, the best at each charge that the defect held. A relaxation stops, often at its first step in the second functional, once it is predicted to gain under 4 meV more in the first or 8 meV in the second, and that gain is counted. One that runs out of steps may have up to 50 meV left. The size correction (after Kumagai and Oba) uses a static permittivity of 19 to 29 by axis. Of two sites it is on the one that is lowest at a charge of +2, by 0.00 eV in PBEsol. Its other charges were started only there, and on another site its levels may differ.", "VASP then ran DD-RSH-CAM on three of the defect's structures and on the perfect cell, with the atoms held. Those are the states that were stable in r²SCAN or might become so, and the hybrid hasn't tested any other charge. The valence-band top is the perfect cell's highest level, moved by r²SCAN's step from its k-point to the true top, and the gap of 4.6 eV is DD-RSH-CAM's by our DFT code. These values leave out spin–orbit coupling, which narrows the ground state's gap by 0.03 eV. DD-RSH-CAM's share of exact exchange falls from 100% at short range to 22% at long range, which is the inverse of the crystal's electronic permittivity, and is half way between at 0.4 Å.", "As the Fermi level rises through the gap, the defect's charge goes from +2 to 0. (+2/0) lies 2.74 eV above the valence-band top and 1.90 eV below the conduction-band bottom. It takes more than one electron at once, but there the charge +1 lies 0.02 eV higher, so near that a negative U isn't shown. No negative state was found to be stable in the gap.", "Counting from the valence-band top, the study from r²SCAN's energies, in HSE06's gap of 3.5 eV, has (+2/0) at 2.13 eV. That puts (+2/0) 1.37 eV below HSE06's conduction-band bottom.", "At a charge of +2, its nearest Bi (at first 2.11 Å away) moves about 0.1 Å outwards, and its nearest La (at first 2.38 Å away) moves about 0.05 Å outwards. At a charge of 0, its nearest Bi (at first 2.11 Å away) moves about 0.2 Å inwards, and its nearest La (at first 2.38 Å away) moves about 0.1 Å outwards.", "At a charge of 0, DD-RSH-CAM leaves a force of 1.4 eV/Å, net of any in the perfect cell, on an atom, so that state might gain up to some tenths of an eV by relaxing.", "No run was made at a negative charge, since the search stops where PBEsol shows no level of the defect's own for more electrons, so such a state isn't ruled out."]}, "run_times": {"this_property": ["Our DFT code, r²SCAN DFPT permittivity and Born charges with their ground state (10 atoms, 96 k-points, further k-points of its own for the field's response): 19 s on 16 vCPUs (AMD EPYC).", "Our DFT code, RPA@r²SCAN dielectric matrix at one q-point with its ground state (10 atoms, 4 k-points, 711 empty bands, 150 eV screening cutoff): 15 s on 16 vCPUs (AMD EPYC).", "Our DFT code, DD-RSH-CAM single point (10 atoms, 60 k-points): 68 s on 16 vCPUs (AMD EPYC).", "Our DFT code, DD-RSH-CAM's screened stand-in single point with band energies (10 atoms, 60 k-points, bands at 6 k-points): 2.1 min on 16 vCPUs (AMD EPYC).", "Our DFT code, r²SCAN single point (10 atoms, 60 k-points): 8 s on 4 vCPUs (AMD EPYC).", "Our DFT code, HSE06 single point with band energies (10 atoms, 60 k-points, bands at 6 k-points): 86 s on 16 vCPUs (AMD EPYC).", "Our DFT code, r²SCAN single point with band energies (10 atoms, 5×5×5 k-mesh, bands at 4 k-points): 12 s on 4 vCPUs (AMD EPYC).", "Our DFT code, r²SCAN DFPT Γ-point phonons, permittivity and Born charges with their ground state (10 atoms, 96 k-points, further k-points of its own for the field's response): 30 s on 16 vCPUs (AMD EPYC).", "pydefect, finite-size charge corrections, 9 runs: 2 to 3 s each on 4 vCPUs, summing to 22 s.", "Its runs, timed or not, include those on the perfect crystal, and the semilocal search for the defect's structures."]}}